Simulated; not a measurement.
{"material": "amorphous Y₀.₇Tb₀.₃O₁.₀₉N₀.₂₇ on 4H-SiC", "family": "amorphous insulators on GaN and silicon carbide", "design": {"channel": "4H-SiC", "host": "Y", "guest": "Tb", "share": 0.3, "nitrogen": 0.2}, "what": "one periodic stack of amorphous Y₀.₇Tb₀.₃O₁.₀₉N₀.₂₇ and 4H-SiC(0001), with two interfaces", "formula": "Tb12Y28C120H24N14O51Si120", "method": "Quenched from the melt with the learned potential PET-MAD, and partly relaxed in r²SCAN (our DFT code) with the channel's inner planes held. The barriers use this stack's line-up, HSE06 edges for the channel, and dielectric-dependent PBE0 edges for the vibrating glass. The channel is two mirrored halves, whose backs are capped with hydrogen and face each other across a gap.", "check_against_measurements": {"summary": "Barriers for holes were compared with 18 photoemission values from three groups, mostly of simple oxides on GaN. A change of insulator within one group's values was 0.63 eV off, against 1.03 eV for predicting no change, but among the metal oxides alone it was hardly better than predicting no change. Barriers for electrons failed the same check (1.6 eV off, no better than no change), and oxynitrides, the interface's own dipole and the other properties are unchecked.", "properties": {"barrier for holes": {"bar": "missed, with an error in a change of 0.63 eV, where 0.5 was allowed and predicting no change gives 1.03", "least_change_taken_as_resolved": "0.65 eV"}}, "failed": {"barrier for electrons": "an error in a change of 1.63 eV, against a bar of 0.50 and 1.60 for predicting no change"}}, "known_limit": "Against 12 measured cases on GaN and SiC, ten of this method's conduction edges were within about 0.8 eV, as often high as low. MgO's was about 3 eV too low, and that of an oxide of Al and Ti 1.5 eV too high. So a change in the barrier for electrons between insulators was no better than predicting none. Where our DFT code holds a lanthanide's 4f shell in the core, it uses pslibrary's PAW files with an added f projector. That projector was set by agreement with VASP, so a repeat in VASP isn't wholly independent.", "caveats": ["The learned potential treated Tb as Y. DFT has Tb with its 4f shell in the core, so the edges leave out any 4f levels.", "By our own rule, a cell is partly crystallised if its cations' strongest Bragg peak is over half a perfect crystal's. Glassy ones have 0.15 to 0.4 of it, and some lie between.", "The hybrid's gaps of these glasses can miss those of real films by about 2 eV either way. Silica's is 9.9 eV against a measured 8.9 (Afanas'ev and Stesmans, 2000), and MgO's barriers on GaN are 2.3 eV for holes and 0.1 for electrons, against a measured 1.2 and 2.8 (Supardan and colleagues, 2019)."], "quench_ps": 13.8, "partly_crystallised": false, "strongest_bragg_peak_of_the_cations": 0.355, "barriers_ev": {"electrons": -0.316, "holes": 1.02}, "r2scan_gap_at_one_k_point_ev": 1.126, "largest_force_left_ev_angstrom": 0.093, "structure_from_learned_potential": {"lattice_angstrom": [[9.228, 5.328, 0.0], [-9.228, 5.328, 0.0], [0.0, 0.0, 48.079]], "sites_fractional": [["Si", 0.0033, 0.5049, 0.5719], ["Si", 0.1695, 0.8392, 0.5687], ["Si", 0.9981, 0.9995, 0.57], ["Si", 0.1649, 0.3334, 0.5617], ["Si", 0.335, 0.6717, 0.5704], ["Si", 0.3317, 0.1705, 0.5702], ["Si", 0.5025, 0.5002, 0.5705], ["Si", 0.6676, 0.8369, 0.5744], ["Si", 0.5, 0.0046, 0.5716], ["Si", 0.6701, 0.338, 0.5707], ["Si", 0.8388, 0.6689, 0.5709], ["Si", 0.832, 0.1677, 0.57], ["C", 0.169, 0.6701, 0.5571], ["C", 0.3356, 0.0053, 0.5568], ["C", 0.1636, 0.166, 0.5559], ["C", 0.3346, 0.5022, 0.5577], ["C", 0.5025, 0.8367, 0.5584], ["C", 0.5005, 0.3355, 0.5569], ["C", 0.6682, 0.6697, 0.5587], ["C", 0.832, 0.0002, 0.5579], ["C", 0.667, 0.1686, 0.5573], ["C", 0.8375, 0.5032, 0.557], ["C", 0.0015, 0.8364, 0.5566], ["C", 0.9989, 0.3356, 0.5568], ["Si", 0.1669, 0.6676, 0.5179], ["Si", 0.3345, 0.0011, 0.5178], ["Si", 0.1659, 0.1655, 0.5165], ["Si", 0.3345, 0.5012, 0.517], ["Si", 0.501, 0.8346, 0.5186], ["Si", 0.5009, 0.3339, 0.5179], ["Si", 0.6672, 0.6674, 0.5187], ["Si", 0.8318, 0.9989, 0.5183], ["Si", 0.6661, 0.1664, 0.5181], ["Si", 0.8341, 0.5009, 0.5181], ["Si", 0.9997, 0.8333, 0.5176], ["Si", 0.9986, 0.3336, 0.5169], ["C", 0.1667, 0.5, 0.5046], ["C", 0.3333, 0.8333, 0.5046], ["C", 0.1667, 1.0, 0.5046], ["C", 0.3333, 0.3333, 0.5046], ["C", 0.5, 0.6667, 0.5046], ["C", 0.5, 0.1667, 0.5046], ["C", 0.6667, 0.5, 0.5046], ["C", 0.8333, 0.8333, 0.5046], ["C", 0.6667, 1.0, 0.5046], ["C", 0.8333, 0.3333, 0.5046], ["C", 0.0, 0.6667, 0.5046], ["C", 0.0, 0.1667, 0.5046], ["Si", 0.1667, 0.5, 0.4652], ["Si", 0.3333, 0.8333, 0.4652], ["Si", 0.1667, 1.0, 0.4652], ["Si", 0.3333, 0.3333, 0.4652], ["Si", 0.5, 0.6667, 0.4652], ["Si", 0.5, 0.1667, 0.4652], ["Si", 0.6667, 0.5, 0.4652], ["Si", 0.8333, 0.8333, 0.4652], ["Si", 0.6667, 1.0, 0.4652], ["Si", 0.8333, 0.3333, 0.4652], ["Si", 0.0, 0.6667, 0.4652], ["Si", 0.0, 0.1667, 0.4652], ["C", 0.1667, 0.6667, 0.4521], ["C", 0.3333, 0.0, 0.4521], ["C", 0.1667, 0.1667, 0.4521], ["C", 0.3333, 0.5, 0.4521], ["C", 0.5, 0.8333, 0.4521], ["C", 0.5, 0.3333, 0.4521], ["C", 0.6667, 0.6667, 0.4521], ["C", 0.8333, 0.0, 0.4521], ["C", 0.6667, 0.1667, 0.4521], ["C", 0.8333, 0.5, 0.4521], ["C", 0.0, 0.8333, 0.4521], ["C", 0.0, 0.3333, 0.4521], ["Si", 0.1667, 0.6667, 0.4129], ["Si", 0.3333, 0.0, 0.4129], ["Si", 0.1667, 0.1667, 0.4129], ["Si", 0.3333, 0.5, 0.4129], ["Si", 0.5, 0.8333, 0.4129], ["Si", 0.5, 0.3333, 0.4129], ["Si", 0.6667, 0.6667, 0.4129], ["Si", 0.8333, 0.0, 0.4129], ["Si", 0.6667, 0.1667, 0.4129], ["Si", 0.8333, 0.5, 0.4129], ["Si", 0.0, 0.8333, 0.4129], ["Si", 0.0, 0.3333, 0.4129], ["C", 1.0, 0.5, 0.3999], ["C", 0.1667, 0.8333, 0.3999], ["C", 0.0, 0.0, 0.3999], ["C", 0.1667, 0.3333, 0.3999], ["C", 0.3333, 0.6667, 0.3999], ["C", 0.3333, 0.1667, 0.3999], ["C", 0.5, 0.5, 0.3999], ["C", 0.6667, 0.8333, 0.3999], ["C", 0.5, 1.0, 0.3999], ["C", 0.6667, 0.3333, 0.3999], ["C", 0.8333, 0.6667, 0.3999], ["C", 0.8333, 0.1667, 0.3999], ["Si", 1.0, 0.5, 0.3605], ["Si", 0.1667, 0.8333, 0.3605], ["Si", 0.0, 0.0, 0.3605], ["Si", 0.1667, 0.3333, 0.3605], ["Si", 0.3333, 0.6667, 0.3605], ["Si", 0.3333, 0.1667, 0.3605], ["Si", 0.5, 0.5, 0.3605], ["Si", 0.6667, 0.8333, 0.3605], ["Si", 0.5, 1.0, 0.3605], ["Si", 0.6667, 0.3333, 0.3605], ["Si", 0.8333, 0.6667, 0.3605], ["Si", 0.8333, 0.1667, 0.3605], ["C", 0.1667, 0.6667, 0.3474], ["C", 0.3333, 0.0, 0.3474], ["C", 0.1667, 0.1667, 0.3474], ["C", 0.3333, 0.5, 0.3474], ["C", 0.5, 0.8333, 0.3474], ["C", 0.5, 0.3333, 0.3474], ["C", 0.6667, 0.6667, 0.3474], ["C", 0.8333, 0.0, 0.3474], ["C", 0.6667, 0.1667, 0.3474], ["C", 0.8333, 0.5, 0.3474], ["C", 0.0, 0.8333, 0.3474], ["C", 0.0, 0.3333, 0.3474], ["H", 0.1667, 0.6667, 0.3251], ["H", 0.3333, 0.0, 0.3251], ["H", 0.1667, 0.1667, 0.3251], ["H", 0.3333, 0.5, 0.3251], ["H", 0.5, 0.8333, 0.3251], ["H", 0.5, 0.3333, 0.3251], ["H", 0.6667, 0.6667, 0.3251], ["H", 0.8333, 0.0, 0.3251], ["H", 0.6667, 0.1667, 0.3251], ["H", 0.8333, 0.5, 0.3251], ["H", 0.0, 0.8333, 0.3251], ["H", 0.0, 0.3333, 0.3251], ["Si", 0.9948, 0.4975, 0.0006], ["Si", 0.1601, 0.8207, 0.9996], ["Si", 0.0035, 0.9957, 0.9973], ["Si", 0.1702, 0.3362, 1.0], ["Si", 0.3345, 0.6649, 0.0], ["Si", 0.3362, 0.1721, 0.0003], ["Si", 0.5027, 0.5033, 0.9986], ["Si", 0.6644, 0.8353, 0.9989], ["Si", 0.4899, 0.9922, 0.9994], ["Si", 0.6649, 0.3364, 0.0001], ["Si", 0.8314, 0.6681, 0.0001], ["Si", 0.8389, 0.1648, 0.0001], ["C", 0.1655, 0.6604, 0.0134], ["C", 0.3275, 0.9975, 0.0122], ["C", 0.1663, 0.1669, 0.0123], ["C", 0.3357, 0.5003, 0.0131], ["C", 0.4981, 0.8327, 0.0131], ["C", 0.5012, 0.3362, 0.0133], ["C", 0.6658, 0.6693, 0.0127], ["C", 0.8358, 0.9977, 0.0122], ["C", 0.6649, 0.1643, 0.0108], ["C", 0.8309, 0.5002, 0.0134], ["C", 0.9997, 0.8308, 0.0129], ["C", 0.0011, 0.3336, 0.013], ["Si", 0.1665, 0.6656, 0.0525], ["Si", 0.332, 0.9994, 0.052], ["Si", 0.1662, 0.1664, 0.0519], ["Si", 0.334, 0.5001, 0.0522], ["Si", 0.4998, 0.8332, 0.0523], ["Si", 0.5002, 0.3342, 0.0524], ["Si", 0.6664, 0.6673, 0.052], ["Si", 0.8341, 0.9992, 0.0518], ["Si", 0.6661, 0.166, 0.0517], ["Si", 0.8328, 0.5003, 0.0525], ["Si", 1.0, 0.8333, 0.0521], ["Si", 0.0005, 0.3334, 0.0524], ["C", 0.1667, 0.5, 0.0653], ["C", 0.3333, 0.8333, 0.0653], ["C", 0.1667, 1.0, 0.0653], ["C", 0.3333, 0.3333, 0.0653], ["C", 0.5, 0.6667, 0.0653], ["C", 0.5, 0.1667, 0.0653], ["C", 0.6667, 0.5, 0.0653], ["C", 0.8333, 0.8333, 0.0653], ["C", 0.6667, 1.0, 0.0653], ["C", 0.8333, 0.3333, 0.0653], ["C", 0.0, 0.6667, 0.0653], ["C", 0.0, 0.1667, 0.0653], ["Si", 0.1667, 0.5, 0.1047], ["Si", 0.3333, 0.8333, 0.1047], ["Si", 0.1667, 1.0, 0.1047], ["Si", 0.3333, 0.3333, 0.1047], ["Si", 0.5, 0.6667, 0.1047], ["Si", 0.5, 0.1667, 0.1047], ["Si", 0.6667, 0.5, 0.1047], ["Si", 0.8333, 0.8333, 0.1047], ["Si", 0.6667, 1.0, 0.1047], ["Si", 0.8333, 0.3333, 0.1047], ["Si", 0.0, 0.6667, 0.1047], ["Si", 0.0, 0.1667, 0.1047], ["C", 0.1667, 0.6667, 0.1179], ["C", 0.3333, 0.0, 0.1179], ["C", 0.1667, 0.1667, 0.1179], ["C", 0.3333, 0.5, 0.1179], ["C", 0.5, 0.8333, 0.1179], ["C", 0.5, 0.3333, 0.1179], ["C", 0.6667, 0.6667, 0.1179], ["C", 0.8333, 0.0, 0.1179], ["C", 0.6667, 0.1667, 0.1179], ["C", 0.8333, 0.5, 0.1179], ["C", 0.0, 0.8333, 0.1179], ["C", 0.0, 0.3333, 0.1179], ["Si", 0.1667, 0.6667, 0.1571], ["Si", 0.3333, 0.0, 0.1571], ["Si", 0.1667, 0.1667, 0.1571], ["Si", 0.3333, 0.5, 0.1571], ["Si", 0.5, 0.8333, 0.1571], ["Si", 0.5, 0.3333, 0.1571], ["Si", 0.6667, 0.6667, 0.1571], ["Si", 0.8333, 0.0, 0.1571], ["Si", 0.6667, 0.1667, 0.1571], ["Si", 0.8333, 0.5, 0.1571], ["Si", 0.0, 0.8333, 0.1571], ["Si", 0.0, 0.3333, 0.1571], ["C", 1.0, 0.5, 0.1701], ["C", 0.1667, 0.8333, 0.1701], ["C", 0.0, 0.0, 0.1701], ["C", 0.1667, 0.3333, 0.1701], ["C", 0.3333, 0.6667, 0.1701], ["C", 0.3333, 0.1667, 0.1701], ["C", 0.5, 0.5, 0.1701], ["C", 0.6667, 0.8333, 0.1701], ["C", 0.5, 1.0, 0.1701], ["C", 0.6667, 0.3333, 0.1701], ["C", 0.8333, 0.6667, 0.1701], ["C", 0.8333, 0.1667, 0.1701], ["Si", 1.0, 0.5, 0.2095], ["Si", 0.1667, 0.8333, 0.2095], ["Si", 0.0, 0.0, 0.2095], ["Si", 0.1667, 0.3333, 0.2095], ["Si", 0.3333, 0.6667, 0.2095], ["Si", 0.3333, 0.1667, 0.2095], ["Si", 0.5, 0.5, 0.2095], ["Si", 0.6667, 0.8333, 0.2095], ["Si", 0.5, 1.0, 0.2095], ["Si", 0.6667, 0.3333, 0.2095], ["Si", 0.8333, 0.6667, 0.2095], ["Si", 0.8333, 0.1667, 0.2095], ["C", 0.1667, 0.6667, 0.2226], ["C", 0.3333, 0.0, 0.2226], ["C", 0.1667, 0.1667, 0.2226], ["C", 0.3333, 0.5, 0.2226], ["C", 0.5, 0.8333, 0.2226], ["C", 0.5, 0.3333, 0.2226], ["C", 0.6667, 0.6667, 0.2226], ["C", 0.8333, 0.0, 0.2226], ["C", 0.6667, 0.1667, 0.2226], ["C", 0.8333, 0.5, 0.2226], ["C", 0.0, 0.8333, 0.2226], ["C", 0.0, 0.3333, 0.2226], ["H", 0.1667, 0.6667, 0.2449], ["H", 0.3333, 0.0, 0.2449], ["H", 0.1667, 0.1667, 0.2449], ["H", 0.3333, 0.5, 0.2449], ["H", 0.5, 0.8333, 0.2449], ["H", 0.5, 0.3333, 0.2449], ["H", 0.6667, 0.6667, 0.2449], ["H", 0.8333, 0.0, 0.2449], ["H", 0.6667, 0.1667, 0.2449], ["H", 0.8333, 0.5, 0.2449], ["H", 0.0, 0.8333, 0.2449], ["H", 0.0, 0.3333, 0.2449], ["O", 0.5653, 0.0242, 0.909], ["Y", 0.8239, 0.2691, 0.6976], ["Y", 0.7996, 0.8149, 0.9354], ["O", 0.6557, 0.8418, 0.9649], ["Tb", 0.92, 0.089, 0.6358], ["Tb", 0.7564, 0.7704, 0.7979], ["N", 0.0153, 0.9891, 0.9615], ["Tb", 0.1982, 0.9792, 0.6962], ["O", 0.3473, 0.1867, 0.966], ["O", 0.5404, 0.6649, 0.7766], ["O", 0.756, 0.4162, 0.6725], ["Y", 0.1694, 0.0005, 0.6323], ["O", 0.1538, 0.3631, 0.9119], ["O", 0.8517, 0.1678, 0.9659], ["O", 0.5112, 0.3178, 0.7751], ["O", 0.8421, 0.1786, 0.604], ["O", 0.0829, 0.4569, 0.8395], ["O", 0.6105, 0.748, 0.908], ["O", 0.056, 0.0523, 0.6699], ["N", 0.6741, 0.3439, 0.6055], ["Y", 0.4339, 0.1014, 0.7519], ["O", 0.504, 0.5037, 0.965], ["O", 0.2946, 0.8792, 0.7272], ["Y", 0.4404, 0.7851, 0.7602], ["O", 0.3485, 0.6895, 0.6589], ["N", 0.1975, 0.3198, 0.7737], ["O", 0.3353, 0.6663, 0.6046], ["Y", 0.6486, 0.6245, 0.8782], ["O", 0.7097, 0.7209, 0.8386], ["Tb", 0.1588, 0.528, 0.9398], ["O", 0.9583, 0.5758, 0.73], ["O", 0.9922, 0.8823, 0.7233], ["Tb", 0.7606, 0.0971, 0.7595], ["N", 0.9443, 0.1676, 0.7238], ["O", 0.8263, 0.6668, 0.9661], ["O", 0.6407, 0.9026, 0.7326], ["O", 0.7727, 0.7553, 0.6727], ["N", 0.6729, 0.8438, 0.611], ["Y", 0.7532, 0.4558, 0.7576], ["Y", 0.5286, 0.3375, 0.6948], ["Y", 0.6926, 0.6663, 0.6313], ["O", 0.1537, 0.7952, 0.966], ["N", 0.7531, 0.08, 0.6664], ["Y", 0.3629, 0.3633, 0.9332], ["O", 0.4595, 0.44, 0.6606], ["O", 0.8198, 0.6552, 0.9076], ["O", 0.1776, 0.3486, 0.9654], ["O", 0.4521, 0.1904, 0.8349], ["O", 0.4733, 0.9809, 0.9651], ["O", 0.6424, 0.2349, 0.7257], ["Tb", 0.4861, 0.2872, 0.6302], ["O", 0.1728, 0.8465, 0.603], ["O", 0.8515, 0.6783, 0.6046], ["Y", 0.4783, 0.8097, 0.9298], ["O", 0.8577, 0.0245, 0.908], ["Y", 0.0048, 0.2431, 0.819], ["Y", 0.09, 0.4382, 0.7517], ["N", 0.4308, 0.4265, 0.8871], ["Y", 0.4288, 0.4667, 0.7525], ["Tb", 0.3188, 0.4907, 0.6342], ["O", 0.3031, 0.2229, 0.717], ["Tb", 0.7621, 0.127, 0.8853], ["Y", 0.8334, 0.3467, 0.6308], ["Tb", 0.0694, 0.0988, 0.7543], ["Y", 0.2297, 0.6712, 0.6981], ["O", 0.0722, 0.4368, 0.6983], ["O", 0.1117, 0.3138, 0.6469], ["Y", 0.2426, 0.4688, 0.8729], ["O", 0.8149, 0.315, 0.9138], ["N", 0.1075, 0.7668, 0.6715], ["Tb", 0.0772, 0.7809, 0.7574], ["O", 0.2257, 0.1384, 0.9129], ["O", 0.3181, 0.5843, 0.7327], ["Y", 0.8842, 0.6515, 0.6929], ["O", 0.3685, 0.1184, 0.664], ["O", 0.3379, 0.6641, 0.9658], ["N", 0.8837, 0.6566, 0.7855], ["O", 0.6268, 0.5063, 0.7249], ["Y", 0.0152, 0.1644, 0.9361], ["O", 0.2159, 0.0271, 0.7735], ["Y", 0.5493, 0.9095, 0.6384], ["Y", 0.0027, 0.5545, 0.8093], ["Y", 0.6303, 0.185, 0.8141], ["Y", 0.3108, 0.2204, 0.8045], ["Y", 0.1632, 0.6868, 0.6303], ["O", 0.6645, 0.3426, 0.9655], ["Y", 0.8047, 0.9374, 0.7011], ["O", 0.4937, 0.4977, 0.6052], ["O", 0.4954, 0.0048, 0.6056], ["O", 0.0041, 0.0027, 0.6041], ["Y", 0.2147, 0.9906, 0.9443], ["O", 0.1705, 0.6513, 0.777], ["O", 0.7803, 0.1551, 0.84], ["Tb", 0.3253, 0.2062, 0.8709], ["O", 0.8885, 0.0235, 0.7851], ["N", 0.3067, 0.1721, 0.6046], ["N", 0.5409, 0.0221, 0.7795], ["N", 0.8728, 0.3439, 0.7836], ["Tb", 0.666, 0.1596, 0.9461], ["N", 0.0144, 0.5017, 0.6069], ["O", 0.9801, 0.4936, 0.9663], ["Y", 0.8247, 0.508, 0.9369], ["N", 0.1922, 0.2467, 0.8414], ["O", 0.2833, 0.657, 0.9051], ["Y", 0.1414, 0.2712, 0.6911]]}, "structure_after_r2scan": {"lattice_angstrom": [[9.228, 5.328, 0.0], [-9.228, 5.328, 0.0], [0.0, 0.0, 48.079]], "sites_fractional": [["Si", 0.004, 0.502, 0.5718], ["Si", 0.1704, 0.8386, 0.5687], ["Si", 0.9987, 0.9991, 0.5691], ["Si", 0.1645, 0.3316, 0.5621], ["Si", 0.3359, 0.6732, 0.5709], ["Si", 0.3328, 0.1707, 0.5702], ["Si", 0.502, 0.4979, 0.5715], ["Si", 0.669, 0.8366, 0.5741], ["Si", 0.5008, 0.0043, 0.5716], ["Si", 0.6705, 0.3382, 0.5714], ["Si", 0.8428, 0.669, 0.5705], ["Si", 0.8316, 0.1661, 0.5698], ["C", 0.1693, 0.6693, 0.5572], ["C", 0.3362, 0.0048, 0.5569], ["C", 0.1649, 0.1658, 0.5557], ["C", 0.3347, 0.5018, 0.5586], ["C", 0.5032, 0.8365, 0.5584], ["C", 0.5014, 0.3355, 0.5571], ["C", 0.6688, 0.6678, 0.5594], ["C", 0.8324, 0.9997, 0.5575], ["C", 0.6672, 0.1688, 0.5574], ["C", 0.8382, 0.5019, 0.5571], ["C", 0.003, 0.8362, 0.5561], ["C", 0.9988, 0.3337, 0.5566], ["Si", 0.1669, 0.6675, 0.518], ["Si", 0.3347, 0.0012, 0.5179], ["Si", 0.166, 0.1655, 0.5165], ["Si", 0.3342, 0.5007, 0.5171], ["Si", 0.501, 0.8347, 0.5186], ["Si", 0.5012, 0.3339, 0.518], ["Si", 0.6673, 0.6667, 0.5188], ["Si", 0.8317, 0.9988, 0.5181], ["Si", 0.666, 0.1666, 0.5182], ["Si", 0.8344, 0.5005, 0.5182], ["Si", 0.0, 0.8332, 0.5174], ["Si", 0.9986, 0.3331, 0.5168], ["C", 0.1667, 0.5, 0.5046], ["C", 0.3333, 0.8333, 0.5046], ["C", 0.1667, 1.0, 0.5046], ["C", 0.3333, 0.3333, 0.5046], ["C", 0.5, 0.6667, 0.5046], ["C", 0.5, 0.1667, 0.5046], ["C", 0.6667, 0.5, 0.5046], ["C", 0.8333, 0.8333, 0.5046], ["C", 0.6667, 1.0, 0.5046], ["C", 0.8333, 0.3333, 0.5046], ["C", 0.0, 0.6667, 0.5046], ["C", 0.0, 0.1667, 0.5046], ["Si", 0.1667, 0.5, 0.4652], ["Si", 0.3333, 0.8333, 0.4652], ["Si", 0.1667, 1.0, 0.4652], ["Si", 0.3333, 0.3333, 0.4652], ["Si", 0.5, 0.6667, 0.4652], ["Si", 0.5, 0.1667, 0.4652], ["Si", 0.6667, 0.5, 0.4652], ["Si", 0.8333, 0.8333, 0.4652], ["Si", 0.6667, 1.0, 0.4652], ["Si", 0.8333, 0.3333, 0.4652], ["Si", 0.0, 0.6667, 0.4652], ["Si", 0.0, 0.1667, 0.4652], ["C", 0.1667, 0.6667, 0.4521], ["C", 0.3333, 0.0, 0.4521], ["C", 0.1667, 0.1667, 0.4521], ["C", 0.3333, 0.5, 0.4521], ["C", 0.5, 0.8333, 0.4521], ["C", 0.5, 0.3333, 0.4521], ["C", 0.6667, 0.6667, 0.4521], ["C", 0.8333, 0.0, 0.4521], ["C", 0.6667, 0.1667, 0.4521], ["C", 0.8333, 0.5, 0.4521], ["C", 0.0, 0.8333, 0.4521], ["C", 0.0, 0.3333, 0.4521], ["Si", 0.1667, 0.6667, 0.4129], ["Si", 0.3333, 0.0, 0.4129], ["Si", 0.1667, 0.1667, 0.4129], ["Si", 0.3333, 0.5, 0.4129], ["Si", 0.5, 0.8333, 0.4129], ["Si", 0.5, 0.3333, 0.4129], ["Si", 0.6667, 0.6667, 0.4129], ["Si", 0.8333, 0.0, 0.4129], ["Si", 0.6667, 0.1667, 0.4129], ["Si", 0.8333, 0.5, 0.4129], ["Si", 0.0, 0.8333, 0.4129], ["Si", 0.0, 0.3333, 0.4129], ["C", 1.0, 0.5, 0.3999], ["C", 0.1667, 0.8333, 0.3999], ["C", 0.0, 0.0, 0.3999], ["C", 0.1667, 0.3333, 0.3999], ["C", 0.3333, 0.6667, 0.3999], ["C", 0.3333, 0.1667, 0.3999], ["C", 0.5, 0.5, 0.3999], ["C", 0.6667, 0.8333, 0.3999], ["C", 0.5, 1.0, 0.3999], ["C", 0.6667, 0.3333, 0.3999], ["C", 0.8333, 0.6667, 0.3999], ["C", 0.8333, 0.1667, 0.3999], ["Si", 1.0, 0.5, 0.3605], ["Si", 0.1667, 0.8333, 0.3605], ["Si", 0.0, 0.0, 0.3605], ["Si", 0.1667, 0.3333, 0.3605], ["Si", 0.3333, 0.6667, 0.3605], ["Si", 0.3333, 0.1667, 0.3605], ["Si", 0.5, 0.5, 0.3605], ["Si", 0.6667, 0.8333, 0.3605], ["Si", 0.5, 1.0, 0.3605], ["Si", 0.6667, 0.3333, 0.3605], ["Si", 0.8333, 0.6667, 0.3605], ["Si", 0.8333, 0.1667, 0.3605], ["C", 0.1667, 0.6667, 0.3474], ["C", 0.3333, 0.0, 0.3474], ["C", 0.1667, 0.1667, 0.3474], ["C", 0.3333, 0.5, 0.3474], ["C", 0.5, 0.8333, 0.3474], ["C", 0.5, 0.3333, 0.3474], ["C", 0.6667, 0.6667, 0.3474], ["C", 0.8333, 0.0, 0.3474], ["C", 0.6667, 0.1667, 0.3474], ["C", 0.8333, 0.5, 0.3474], ["C", 0.0, 0.8333, 0.3474], ["C", 0.0, 0.3333, 0.3474], ["H", 0.1667, 0.6667, 0.3251], ["H", 0.3333, 0.0, 0.3251], ["H", 0.1667, 0.1667, 0.3251], ["H", 0.3333, 0.5, 0.3251], ["H", 0.5, 0.8333, 0.3251], ["H", 0.5, 0.3333, 0.3251], ["H", 0.6667, 0.6667, 0.3251], ["H", 0.8333, 0.0, 0.3251], ["H", 0.6667, 0.1667, 0.3251], ["H", 0.8333, 0.5, 0.3251], ["H", 0.0, 0.8333, 0.3251], ["H", 0.0, 0.3333, 0.3251], ["Si", 0.9932, 0.4959, 0.0008], ["Si", 0.1578, 0.818, 0.9998], ["Si", 0.0022, 0.9932, 0.9976], ["Si", 0.1692, 0.3346, 0.0001], ["Si", 0.3327, 0.6629, 0.0], ["Si", 0.335, 0.1715, 0.0006], ["Si", 0.5015, 0.5016, 0.9987], ["Si", 0.6628, 0.8344, 0.9991], ["Si", 0.4875, 0.9903, 0.9994], ["Si", 0.663, 0.3333, 0.0002], ["Si", 0.8298, 0.6661, 0.0004], ["Si", 0.8399, 0.1638, 0.0005], ["C", 0.1644, 0.6589, 0.0135], ["C", 0.326, 0.9965, 0.0122], ["C", 0.1651, 0.1655, 0.0124], ["C", 0.3347, 0.4989, 0.013], ["C", 0.4962, 0.8312, 0.0131], ["C", 0.5004, 0.3348, 0.0134], ["C", 0.6645, 0.6682, 0.0127], ["C", 0.8347, 0.9961, 0.0124], ["C", 0.6645, 0.1622, 0.0107], ["C", 0.829, 0.498, 0.0134], ["C", 0.9982, 0.8284, 0.0132], ["C", 0.0008, 0.3328, 0.0132], ["Si", 0.1662, 0.6651, 0.0525], ["Si", 0.3314, 0.999, 0.0519], ["Si", 0.1659, 0.1661, 0.0519], ["Si", 0.3338, 0.4998, 0.0522], ["Si", 0.4993, 0.8328, 0.0522], ["Si", 0.5002, 0.3341, 0.0524], ["Si", 0.6661, 0.6671, 0.052], ["Si", 0.8339, 0.9987, 0.0518], ["Si", 0.666, 0.1654, 0.0516], ["Si", 0.8324, 0.4999, 0.0525], ["Si", 0.9996, 0.8328, 0.0521], ["Si", 0.0006, 0.3334, 0.0524], ["C", 0.1667, 0.5, 0.0653], ["C", 0.3333, 0.8333, 0.0653], ["C", 0.1667, 1.0, 0.0653], ["C", 0.3333, 0.3333, 0.0653], ["C", 0.5, 0.6667, 0.0653], ["C", 0.5, 0.1667, 0.0653], ["C", 0.6667, 0.5, 0.0653], ["C", 0.8333, 0.8333, 0.0653], ["C", 0.6667, 1.0, 0.0653], ["C", 0.8333, 0.3333, 0.0653], ["C", 0.0, 0.6667, 0.0653], ["C", 0.0, 0.1667, 0.0653], ["Si", 0.1667, 0.5, 0.1047], ["Si", 0.3333, 0.8333, 0.1047], ["Si", 0.1667, 1.0, 0.1047], ["Si", 0.3333, 0.3333, 0.1047], ["Si", 0.5, 0.6667, 0.1047], ["Si", 0.5, 0.1667, 0.1047], ["Si", 0.6667, 0.5, 0.1047], ["Si", 0.8333, 0.8333, 0.1047], ["Si", 0.6667, 1.0, 0.1047], ["Si", 0.8333, 0.3333, 0.1047], ["Si", 0.0, 0.6667, 0.1047], ["Si", 0.0, 0.1667, 0.1047], ["C", 0.1667, 0.6667, 0.1179], ["C", 0.3333, 0.0, 0.1179], ["C", 0.1667, 0.1667, 0.1179], ["C", 0.3333, 0.5, 0.1179], ["C", 0.5, 0.8333, 0.1179], ["C", 0.5, 0.3333, 0.1179], ["C", 0.6667, 0.6667, 0.1179], ["C", 0.8333, 0.0, 0.1179], ["C", 0.6667, 0.1667, 0.1179], ["C", 0.8333, 0.5, 0.1179], ["C", 0.0, 0.8333, 0.1179], ["C", 0.0, 0.3333, 0.1179], ["Si", 0.1667, 0.6667, 0.1571], ["Si", 0.3333, 0.0, 0.1571], ["Si", 0.1667, 0.1667, 0.1571], ["Si", 0.3333, 0.5, 0.1571], ["Si", 0.5, 0.8333, 0.1571], ["Si", 0.5, 0.3333, 0.1571], ["Si", 0.6667, 0.6667, 0.1571], ["Si", 0.8333, 0.0, 0.1571], ["Si", 0.6667, 0.1667, 0.1571], ["Si", 0.8333, 0.5, 0.1571], ["Si", 0.0, 0.8333, 0.1571], ["Si", 0.0, 0.3333, 0.1571], ["C", 1.0, 0.5, 0.1701], ["C", 0.1667, 0.8333, 0.1701], ["C", 0.0, 0.0, 0.1701], ["C", 0.1667, 0.3333, 0.1701], ["C", 0.3333, 0.6667, 0.1701], ["C", 0.3333, 0.1667, 0.1701], ["C", 0.5, 0.5, 0.1701], ["C", 0.6667, 0.8333, 0.1701], ["C", 0.5, 1.0, 0.1701], ["C", 0.6667, 0.3333, 0.1701], ["C", 0.8333, 0.6667, 0.1701], ["C", 0.8333, 0.1667, 0.1701], ["Si", 1.0, 0.5, 0.2095], ["Si", 0.1667, 0.8333, 0.2095], ["Si", 0.0, 0.0, 0.2095], ["Si", 0.1667, 0.3333, 0.2095], ["Si", 0.3333, 0.6667, 0.2095], ["Si", 0.3333, 0.1667, 0.2095], ["Si", 0.5, 0.5, 0.2095], ["Si", 0.6667, 0.8333, 0.2095], ["Si", 0.5, 1.0, 0.2095], ["Si", 0.6667, 0.3333, 0.2095], ["Si", 0.8333, 0.6667, 0.2095], ["Si", 0.8333, 0.1667, 0.2095], ["C", 0.1667, 0.6667, 0.2226], ["C", 0.3333, 0.0, 0.2226], ["C", 0.1667, 0.1667, 0.2226], ["C", 0.3333, 0.5, 0.2226], ["C", 0.5, 0.8333, 0.2226], ["C", 0.5, 0.3333, 0.2226], ["C", 0.6667, 0.6667, 0.2226], ["C", 0.8333, 0.0, 0.2226], ["C", 0.6667, 0.1667, 0.2226], ["C", 0.8333, 0.5, 0.2226], ["C", 0.0, 0.8333, 0.2226], ["C", 0.0, 0.3333, 0.2226], ["H", 0.1667, 0.6667, 0.2449], ["H", 0.3333, 0.0, 0.2449], ["H", 0.1667, 0.1667, 0.2449], ["H", 0.3333, 0.5, 0.2449], ["H", 0.5, 0.8333, 0.2449], ["H", 0.5, 0.3333, 0.2449], ["H", 0.6667, 0.6667, 0.2449], ["H", 0.8333, 0.0, 0.2449], ["H", 0.6667, 0.1667, 0.2449], ["H", 0.8333, 0.5, 0.2449], ["H", 0.0, 0.8333, 0.2449], ["H", 0.0, 0.3333, 0.2449], ["O", 0.5582, 0.0197, 0.909], ["Y", 0.8023, 0.23, 0.6974], ["Y", 0.7945, 0.8086, 0.9361], ["O", 0.6538, 0.8436, 0.965], ["Tb", 0.8944, 0.0599, 0.6352], ["Tb", 0.7399, 0.7363, 0.7973], ["N", 0.0157, 0.9842, 0.962], ["Tb", 0.1715, 0.9357, 0.6946], ["O", 0.3455, 0.1873, 0.9663], ["O", 0.5182, 0.6247, 0.7776], ["O", 0.7222, 0.3757, 0.6718], ["Y", 0.1678, 0.0015, 0.6305], ["O", 0.1489, 0.3549, 0.9115], ["O", 0.858, 0.1674, 0.9663], ["O", 0.4906, 0.2766, 0.7747], ["O", 0.8374, 0.1727, 0.6037], ["O", 0.0724, 0.4271, 0.8393], ["O", 0.603, 0.7377, 0.9089], ["O", 0.0448, 0.0278, 0.6681], ["N", 0.6746, 0.3484, 0.6064], ["Y", 0.4103, 0.0576, 0.7518], ["O", 0.503, 0.502, 0.9649], ["O", 0.2696, 0.8396, 0.7265], ["Y", 0.4193, 0.7442, 0.7606], ["O", 0.3234, 0.6582, 0.6586], ["N", 0.179, 0.2824, 0.7738], ["O", 0.3384, 0.6722, 0.6052], ["Y", 0.6401, 0.6144, 0.879], ["O", 0.6958, 0.7002, 0.8386], ["Tb", 0.1529, 0.5198, 0.9399], ["O", 0.9323, 0.5334, 0.7295], ["O", 0.9671, 0.8418, 0.722], ["Tb", 0.7429, 0.0571, 0.7603], ["N", 0.9186, 0.13, 0.7243], ["O", 0.8227, 0.6629, 0.9665], ["O", 0.6199, 0.8599, 0.7334], ["O", 0.7473, 0.7196, 0.6718], ["N", 0.676, 0.8421, 0.6105], ["Y", 0.7318, 0.4138, 0.7578], ["Y", 0.5014, 0.2895, 0.6965], ["Y", 0.6971, 0.6615, 0.6285], ["O", 0.1494, 0.7904, 0.9662], ["N", 0.7265, 0.0385, 0.6672], ["Y", 0.3618, 0.3593, 0.9338], ["O", 0.3813, 0.3756, 0.6647], ["O", 0.811, 0.6464, 0.908], ["O", 0.1764, 0.3455, 0.9654], ["O", 0.4411, 0.1597, 0.835], ["O", 0.4669, 0.9782, 0.965], ["O", 0.6182, 0.1967, 0.7252], ["Tb", 0.4843, 0.2791, 0.6325], ["O", 0.1752, 0.8456, 0.6029], ["O", 0.8648, 0.6811, 0.6042], ["Y", 0.4731, 0.8048, 0.9298], ["O", 0.8449, 0.0194, 0.9102], ["Y", 0.9955, 0.211, 0.8193], ["Y", 0.0691, 0.3966, 0.7508], ["N", 0.4233, 0.4153, 0.8867], ["Y", 0.4099, 0.4299, 0.7533], ["Tb", 0.2913, 0.4646, 0.6324], ["O", 0.2789, 0.1734, 0.7178], ["Tb", 0.7574, 0.1241, 0.8856], ["Y", 0.8328, 0.3378, 0.6307], ["Tb", 0.0551, 0.0643, 0.7528], ["Y", 0.2039, 0.6303, 0.6981], ["O", 0.0527, 0.3962, 0.6985], ["O", 0.0793, 0.2882, 0.6457], ["Y", 0.239, 0.4617, 0.8735], ["O", 0.8094, 0.312, 0.9138], ["N", 0.075, 0.7175, 0.6724], ["Tb", 0.0536, 0.7403, 0.7569], ["O", 0.2202, 0.1297, 0.9136], ["O", 0.2979, 0.544, 0.7328], ["Y", 0.8504, 0.6101, 0.6938], ["O", 0.3558, 0.0843, 0.663], ["O", 0.334, 0.6599, 0.9657], ["N", 0.8615, 0.6141, 0.7855], ["O", 0.6061, 0.4675, 0.7247], ["Y", 0.0171, 0.1565, 0.9363], ["O", 0.1937, 0.9837, 0.7737], ["Y", 0.5285, 0.8839, 0.6368], ["Y", 0.985, 0.5157, 0.8087], ["Y", 0.6125, 0.1472, 0.814], ["Y", 0.2918, 0.177, 0.8048], ["Y", 0.1531, 0.6795, 0.6304], ["O", 0.6597, 0.3344, 0.9655], ["Y", 0.7802, 0.9015, 0.7011], ["O", 0.4914, 0.4933, 0.6068], ["O", 0.496, 0.0036, 0.6057], ["O", 0.0044, 0.001, 0.603], ["Y", 0.22, 0.9883, 0.9454], ["O", 0.1503, 0.612, 0.7763], ["O", 0.7697, 0.1326, 0.8396], ["Tb", 0.3214, 0.1907, 0.8715], ["O", 0.8734, 0.9848, 0.7846], ["N", 0.3106, 0.1788, 0.6047], ["N", 0.5183, 0.98, 0.7799], ["N", 0.8534, 0.3063, 0.783], ["Tb", 0.6689, 0.152, 0.9467], ["N", 0.0168, 0.4914, 0.6068], ["O", 0.9756, 0.4891, 0.9666], ["Y", 0.8186, 0.5025, 0.9377], ["N", 0.1775, 0.2076, 0.8408], ["O", 0.2805, 0.6477, 0.9044], ["Y", 0.142, 0.25, 0.6875]]}, "definitions": "The barrier for holes is the channel's valence edge less the insulator's, and that for electrons is the insulator's conduction edge less the channel's. By our own rule, the glass's valence edge passes over one filled level for every 20 anions, which in oxides usually puts it 0.2 to 0.7 eV under the highest, and with nitrogen can put it further. Its conduction edge passes over up to as many empty levels that are spread over fewer than ten atoms.", "run_times": ["r²SCAN and HSE06 on the channel's crystal in our DFT code (8 atoms): 8 s on 16 vCPUs (Intel Xeon).", "melt, quench and vibrations of the glass with PET-MAD, 6 runs (97 atoms): 1,461 to 2,241 s each on 4 vCPUs (AMD EPYC).", "r²SCAN relaxation of the glass in our DFT code, 6 runs (97 atoms): 212 to 545 s each on 16 vCPUs (Intel Xeon).", "levels of the glass in our DFT code, once with HSE06 and twice with dielectric-dependent PBE0, 6 runs (97 atoms): 328 to 853 s each on 16 vCPUs (Intel Xeon).", "melt and quench of the insulator on the channel with PET-MAD, 10 runs (273 atoms): 645 to 2,312 s each on 16 vCPUs (AMD EPYC, Intel Xeon).", "r²SCAN relaxation of the stack in our DFT code, 10 runs (369 atoms): 229 to 642 s each on 16 vCPUs (Intel Xeon)."]}